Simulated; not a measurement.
{"formula": "AgCO3", "space_group": "C2/c", "property": "relaxed structure and formation energy", "method": {"name": "r²SCAN", "program": "dft", "known_error": "On oxides and halides in our tests, it missed measured formation enthalpies by 0.07 eV per atom and volumes by 1% on average. Its competing phases and elements may have used any of our builds. Put on one zero, their energies agreed within 0.13 meV per atom in nine of ten, but about one magnetic run in fifty ended in another state."}, "notes": ["A learned potential took the relaxation's first steps, and DFT finished it. No distortion of lower symmetry was looked for, except any that an order of spins or orbitals brings, so the crystal may be unstable against one.", "The hull is built from a list of measured and predicted phases of these elements, in the same method. Most of those were relaxed by a learned potential and then loosely by DFT, which in a few left the potential's cell as it was.", "In our tests the cohesive energies of 22 transition metals missed by 0.4 eV per atom on average, and a compound carries its elements' errors in proportion.", "A label such as O1 counts that element's sites, in the structure's order.", "The formation energy is relative to fcc Ag, graphite and O₂ molecules.", "Its gap is called direct or indirect in the zone of the magnetic cell, which is twice as large as the crystal's primitive cell and folds its bands.", "r²SCAN can choose the wrong magnetic order, or give one to a crystal that really has none."], "caution": "Some of these results are doubtful; see the notes after them.", "values": {"formation_energy_eV_per_atom": -0.915, "energy_above_hull_meV_per_atom": 7, "cohesive_energy_eV_per_atom": 4.72, "band_gap_eV": 0.53, "gap_is_direct": false, "least_direct_gap_eV": 0.62, "density_g_per_cm3": 4.78, "volume_Å3_per_atom": 11.67, "magnetic_order": "antiferromagnetic", "kind_of_order_is_decided_in_this_method": false, "net_moment_μB_per_formula_unit": 0.0, "dimensions_of_bonding": 3, "is_polar": false, "nearest_neighbours_Å": {"C–O": 1.27, "Ag–O": 2.16}, "neighbours": {"Ag": "6 O (2 at 2.16, 2 at 2.20 and 2 at 2.61 Å) [AgO₆ octahedron, uneven bonds, angles 87 to 93°]", "C": "3 O (2 at 1.27 and 1 at 1.30 Å)", "O1": "1 C at 1.30 Å and 2 Ag at 2.20 Å", "O2": "1 C at 1.27 Å and 2 Ag at 2.16 and 2.61 Å"}, "shortest_distances_of_other_pairs_Å": {"Ag–Ag": 3.79}, "lowest_mixture_of_other_formulas": [{"formula": "Ag2CO3", "space_group": "P2_1/m", "share_of_atoms": 0.6, "formation_energy_eV_per_atom": -0.85, "structure_is_from": "the Materials Project"}, {"formula": "CO2", "space_group": "Pa-3", "share_of_atoms": 0.3, "formation_energy_eV_per_atom": -1.365, "structure_is_from": "the Materials Project"}, {"formula": "O2", "space_group": "C2/m", "share_of_atoms": 0.1, "formation_energy_eV_per_atom": -0.028, "structure_is_from": "the Materials Project"}], "energy_above_that_mixture_meV_per_atom": 7}, "structure": {"cell": {"a": 8.987, "b": 4.772, "c": 6.588, "beta": 124.26}, "sites": [["Ag", "4c", 0.25, 0.25, 0], ["C", "4e", 0, 0.2414, 0.25], ["O", "4e", 0, 0.5147, 0.25], ["O", "8f", 0.133, 0.1161, 0.2703]], "relaxed_in": "r²SCAN", "before_relaxation": {"source": "a calculated one from the Materials Project", "space_group": "R-3c", "cell": {"a": 4.967, "c": 15.918}, "sites": [["Ag", "6b", 0, 0, 0], ["C", "6a", 0, 0, 0.25], ["O", "18e", 0.2592, 0, 0.25]]}}, "notes_on_the_results": {"notes": ["The crystal's relaxation began in space group R-3c with 10 atoms in the primitive cell, and didn't keep that symmetry.", "Through its 6 O, Ag shares corners with 6 Ag (Ag–O–Ag 117 to 119°) and 6 C. Through its 3 O, C shares corners with 6 Ag.", "The strongest bonds, judged by their lengths, form a three-dimensional network, which would be layers without the Ag–O bonds of 2.61 Å or more.", "No other structure of this formula was found to lie lower.", "The magnetic order is undecided, since the states that were compared may fill their orbitals differently.", "The starting structure's symmetry leaves electrons in a partly filled degenerate level, so strains that split it were tried too, and led to this state.", "Without a U, the gap in r²SCAN of a compound with moments on an open d shell can be several times too narrow."]}, "run_times": {"relaxation_and_ground_state": ["The learned potential PET-MAD, first guess at the structure, which DFT may not use (10 atoms): 10 s on 4 vCPUs (AMD EPYC).", "r²SCAN single point, 13 runs: from 5 s (10 atoms, 196 k-points, light settings) to 13 s (10 atoms, 180 k-points, spin-polarised, light settings) on 4 vCPUs (AMD EPYC), summing to 2.1 min.", "r²SCAN single point, 10 runs (spin-polarised): from 6 s (20 atoms, 90 k-points, light settings) to 11 s (20 atoms, 100 k-points, light settings) on 16 vCPUs (AMD EPYC), summing to 82 s.", "r²SCAN relaxation, 5 runs (spin-polarised): from 9 s (10 atoms, 432 k-points, 6 steps) to 27 s (10 atoms, 320 k-points, 11 steps) on 16 vCPUs (AMD EPYC), summing to 84 s.", "r²SCAN single point with band energies, 4 runs (20 atoms, 150 k-points, spin-polarised): from 11 s (bands at 30 k-points) to 22 s (bands at 165 k-points) on 16 vCPUs (AMD EPYC), summing to 60 s.", "Together these used 69 vCPU-minutes."]}}